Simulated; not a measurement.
{"series": "A free film of a compound in the phase tetragonal (P4₂/nmc) with (101) faces, 6 layers of cations thick, at its crystal's own lattice, bare, doped with 1 × (2 Sm for the host's cation and 1 O vacancy) in the cell", "what_changes": "the compound", "about": "These values are gathered from the members' own records, and the series may have further members that aren't given here. A pair of members is compared in the methods that have both. The methods disagree on it if two put it in opposite orders, each by more than any stated margin, and it's otherwise too close to tell if one is within that margin. Signs are counted likewise. A percentage is null where the mean size is within the margin. Agreement between methods doesn't show that they're right.", "quantities": [{"quantity": "the segregation energy from the middle to the top layer, in eV for each atom of the first-named dopant", "methods_and_checks": ["Single points, in VASP unless another code is named, on r²SCAN+rVV10 structures that the learned potential PET-MAD searched, at 0 K with static nuclei. One-shot HSE06 is HSE06's energy and levels on r²SCAN+rVV10's orbitals, without self-consistency. Each member is in the lowest form that was found to keep its phase and its dopants' depth, and their sites in those needn't be alike. r²SCAN+rVV10's segregation energies, against 4 estimated from annealed surfaces (Y in ZrO2 and Al2O3, Ca in MgO and Mg in Al2O3): 143% off on average (our mark is 50%), and 3 are too large in size; 4 of 4 have the right sign. This missed our marks. Their trends across dopants, and the solution energies, are unchecked. A search with twice the effort, from another seed, found a lower form, by over 0.05 eV a cell, in 3 of 35 of the dopants' depths that keep their phase. The largest gain was 1.05 eV a cell, or 70% of their mean solution energy."], "members": [{"member": "HfO2", "note": "Its record lists doubts. With the dopants in the middle, the bonds of a face's layer change by 0.36 Å, though the film passes our mark, so the values that count from it include that rearrangement.", "r²SCAN+rVV10": -0.924, "r²SCAN": -0.894, "PBEsol": -0.785, "LDA": -0.824, "one-shot HSE06": -0.851}, {"member": "ZrO2", "note": "Its record lists doubts.", "r²SCAN+rVV10": -0.65, "r²SCAN": -0.638, "PBEsol": -0.554, "LDA": -0.56, "one-shot HSE06": -0.632}, {"member": "Hf0.5Zr0.5O2", "note": "Its record lists doubts. With the dopants in the middle, the bonds of a face's layer change by 0.37 Å, though the film passes our mark, so the values that count from it include that rearrangement.", "r²SCAN+rVV10": -0.865, "r²SCAN": -0.839, "PBEsol": -0.744, "LDA": -0.775, "one-shot HSE06": -0.817}], "agreement": {"margin": 0.03, "all methods": {"on_each_member's_sign": {"agree": 3, "disagree": 0}, "on_each_pair's_order": {"agree": 3, "disagree": 0}}, "r²SCAN against r²SCAN+rVV10": {"on_each_member's_sign": {"agree": 3, "disagree": 0}, "on_each_pair's_order": {"agree": 3, "disagree": 0}, "mean_difference": 0.0227, "mean_absolute_difference_as_percent_of_the_mean_size": 2.8, "mean_absolute_difference_in_changes_between_members_as_percent_of_their_mean_size": 6.6}, "PBEsol against r²SCAN+rVV10": {"on_each_member's_sign": {"agree": 3, "disagree": 0}, "on_each_pair's_order": {"agree": 3, "disagree": 0}, "mean_difference": 0.119, "mean_absolute_difference_as_percent_of_the_mean_size": 14.6, "mean_absolute_difference_in_changes_between_members_as_percent_of_their_mean_size": 15.7}, "LDA against r²SCAN+rVV10": {"on_each_member's_sign": {"agree": 3, "disagree": 0}, "on_each_pair's_order": {"agree": 3, "disagree": 0}, "mean_difference": 0.0933, "mean_absolute_difference_as_percent_of_the_mean_size": 11.5, "mean_absolute_difference_in_changes_between_members_as_percent_of_their_mean_size": 3.6}, "one-shot HSE06 against r²SCAN+rVV10": {"on_each_member's_sign": {"agree": 3, "disagree": 0}, "on_each_pair's_order": {"agree": 3, "disagree": 0}, "mean_difference": 0.0463, "mean_absolute_difference_as_percent_of_the_mean_size": 5.7, "mean_absolute_difference_in_changes_between_members_as_percent_of_their_mean_size": 20.1}}}, {"quantity": "the segregation energy from the middle to the second layer, in eV for each atom of the first-named dopant", "methods_and_checks": ["Single points, in VASP unless another code is named, on r²SCAN+rVV10 structures that the learned potential PET-MAD searched, at 0 K with static nuclei. One-shot HSE06 is HSE06's energy and levels on r²SCAN+rVV10's orbitals, without self-consistency. Each member is in the lowest form that was found to keep its phase and its dopants' depth, and their sites in those needn't be alike. r²SCAN+rVV10's segregation energies, against 4 estimated from annealed surfaces (Y in ZrO2 and Al2O3, Ca in MgO and Mg in Al2O3): 143% off on average (our mark is 50%), and 3 are too large in size; 4 of 4 have the right sign. This missed our marks. Their trends across dopants, and the solution energies, are unchecked. A search with twice the effort, from another seed, found a lower form, by over 0.05 eV a cell, in 3 of 35 of the dopants' depths that keep their phase. The largest gain was 1.05 eV a cell, or 70% of their mean solution energy."], "members": [{"member": "HfO2", "note": "Its record lists doubts. With the dopants in the middle, the bonds of a face's layer change by 0.36 Å, though the film passes our mark, so the values that count from it include that rearrangement.", "r²SCAN+rVV10": -0.505, "r²SCAN": -0.511, "PBEsol": -0.479, "LDA": -0.474, "one-shot HSE06": -0.513}, {"member": "ZrO2", "note": "Its record lists doubts.", "r²SCAN+rVV10": -0.433, "r²SCAN": -0.431, "PBEsol": -0.383, "LDA": -0.38, "one-shot HSE06": -0.416}, {"member": "Hf0.5Zr0.5O2", "note": "Its record lists doubts. With the dopants in the middle, the bonds of a face's layer change by 0.37 Å, though the film passes our mark, so the values that count from it include that rearrangement.", "r²SCAN+rVV10": -0.517, "r²SCAN": -0.522, "PBEsol": -0.482, "LDA": -0.478, "one-shot HSE06": -0.523}], "agreement": {"margin": 0.03, "all methods": {"on_each_member's_sign": {"agree": 3, "disagree": 0}, "on_each_pair's_order": {"agree": 2, "disagree": 0, "too_close_to_tell": 1}}, "r²SCAN against r²SCAN+rVV10": {"on_each_member's_sign": {"agree": 3, "disagree": 0}, "on_each_pair's_order": {"agree": 2, "disagree": 0, "too_close_to_tell": 1}, "mean_difference": -0.003, "mean_absolute_difference_as_percent_of_the_mean_size": 0.9, "mean_absolute_difference_in_changes_between_members_as_percent_of_their_mean_size": 9.5}, "PBEsol against r²SCAN+rVV10": {"on_each_member's_sign": {"agree": 3, "disagree": 0}, "on_each_pair's_order": {"agree": 2, "disagree": 0, "too_close_to_tell": 1}, "mean_difference": 0.037, "mean_absolute_difference_as_percent_of_the_mean_size": 7.6, "mean_absolute_difference_in_changes_between_members_as_percent_of_their_mean_size": 28.6}, "LDA against r²SCAN+rVV10": {"on_each_member's_sign": {"agree": 3, "disagree": 0}, "on_each_pair's_order": {"agree": 2, "disagree": 0, "too_close_to_tell": 1}, "mean_difference": 0.041, "mean_absolute_difference_as_percent_of_the_mean_size": 8.5, "mean_absolute_difference_in_changes_between_members_as_percent_of_their_mean_size": 26.2}, "one-shot HSE06 against r²SCAN+rVV10": {"on_each_member's_sign": {"agree": 3, "disagree": 0}, "on_each_pair's_order": {"agree": 2, "disagree": 0, "too_close_to_tell": 1}, "mean_difference": 0.001, "mean_absolute_difference_as_percent_of_the_mean_size": 2.1, "mean_absolute_difference_in_changes_between_members_as_percent_of_their_mean_size": 29.8}}}, {"quantity": "the segregation energy from the second to the top layer, in eV for each atom of the first-named dopant", "methods_and_checks": ["Single points, in VASP unless another code is named, on r²SCAN+rVV10 structures that the learned potential PET-MAD searched, at 0 K with static nuclei. One-shot HSE06 is HSE06's energy and levels on r²SCAN+rVV10's orbitals, without self-consistency. Each member is in the lowest form that was found to keep its phase and its dopants' depth, and their sites in those needn't be alike. r²SCAN+rVV10's segregation energies, against 4 estimated from annealed surfaces (Y in ZrO2 and Al2O3, Ca in MgO and Mg in Al2O3): 143% off on average (our mark is 50%), and 3 are too large in size; 4 of 4 have the right sign. This missed our marks. Their trends across dopants, and the solution energies, are unchecked. A search with twice the effort, from another seed, found a lower form, by over 0.05 eV a cell, in 3 of 35 of the dopants' depths that keep their phase. The largest gain was 1.05 eV a cell, or 70% of their mean solution energy."], "members": [{"member": "HfO2", "note": "Its record lists doubts. With the dopants in the middle, the bonds of a face's layer change by 0.36 Å, though the film passes our mark, so the values that count from it include that rearrangement.", "r²SCAN+rVV10": -0.419, "r²SCAN": -0.383, "PBEsol": -0.306, "LDA": -0.35, "one-shot HSE06": -0.338}, {"member": "ZrO2", "note": "Its record lists doubts.", "r²SCAN+rVV10": -0.217, "r²SCAN": -0.207, "PBEsol": -0.171, "LDA": -0.18, "one-shot HSE06": -0.215}, {"member": "Hf0.5Zr0.5O2", "note": "Its record lists doubts. With the dopants in the middle, the bonds of a face's layer change by 0.37 Å, though the film passes our mark, so the values that count from it include that rearrangement.", "r²SCAN+rVV10": -0.347, "r²SCAN": -0.316, "PBEsol": -0.262, "LDA": -0.297, "one-shot HSE06": -0.294}], "agreement": {"margin": 0.03, "all methods": {"on_each_member's_sign": {"agree": 3, "disagree": 0}, "on_each_pair's_order": {"agree": 3, "disagree": 0}}, "r²SCAN against r²SCAN+rVV10": {"on_each_member's_sign": {"agree": 3, "disagree": 0}, "on_each_pair's_order": {"agree": 3, "disagree": 0}, "mean_difference": 0.0257, "mean_absolute_difference_as_percent_of_the_mean_size": 7.8, "mean_absolute_difference_in_changes_between_members_as_percent_of_their_mean_size": 12.9}, "PBEsol against r²SCAN+rVV10": {"on_each_member's_sign": {"agree": 3, "disagree": 0}, "on_each_pair's_order": {"agree": 3, "disagree": 0}, "mean_difference": 0.0813, "mean_absolute_difference_as_percent_of_the_mean_size": 24.8, "mean_absolute_difference_in_changes_between_members_as_percent_of_their_mean_size": 33.2}, "LDA against r²SCAN+rVV10": {"on_each_member's_sign": {"agree": 3, "disagree": 0}, "on_each_pair's_order": {"agree": 3, "disagree": 0}, "mean_difference": 0.052, "mean_absolute_difference_as_percent_of_the_mean_size": 15.9, "mean_absolute_difference_in_changes_between_members_as_percent_of_their_mean_size": 15.8}, "one-shot HSE06 against r²SCAN+rVV10": {"on_each_member's_sign": {"agree": 3, "disagree": 0}, "on_each_pair's_order": {"agree": 3, "disagree": 0}, "mean_difference": 0.0453, "mean_absolute_difference_as_percent_of_the_mean_size": 13.8, "mean_absolute_difference_in_changes_between_members_as_percent_of_their_mean_size": 39.1}}}, {"quantity": "the solution energy in the middle, against the dopants' and the host's own compounds, in eV for each atom of the first-named dopant", "methods_and_checks": ["Single points, in VASP unless another code is named, on r²SCAN+rVV10 structures that the learned potential PET-MAD searched, at 0 K with static nuclei. One-shot HSE06 is HSE06's energy and levels on r²SCAN+rVV10's orbitals, without self-consistency. Each member is in the lowest form that was found to keep its phase and its dopants' depth, and their sites in those needn't be alike. r²SCAN+rVV10's segregation energies, against 4 estimated from annealed surfaces (Y in ZrO2 and Al2O3, Ca in MgO and Mg in Al2O3): 143% off on average (our mark is 50%), and 3 are too large in size; 4 of 4 have the right sign. This missed our marks. Their trends across dopants, and the solution energies, are unchecked. A search with twice the effort, from another seed, found a lower form, by over 0.05 eV a cell, in 3 of 35 of the dopants' depths that keep their phase. The largest gain was 1.05 eV a cell, or 70% of their mean solution energy."], "members": [{"member": "HfO2", "note": "Its record lists doubts. With the dopants in the middle, the bonds of a face's layer change by 0.36 Å, though the film passes our mark, so the values that count from it include that rearrangement.", "r²SCAN+rVV10": -0.147, "r²SCAN": -0.155, "PBEsol": -0.198, "LDA": -0.25, "one-shot HSE06": -0.206}, {"member": "ZrO2", "note": "Its record lists doubts.", "r²SCAN+rVV10": -0.134, "r²SCAN": -0.142, "PBEsol": -0.225, "LDA": -0.261, "one-shot HSE06": -0.219}, {"member": "Hf0.5Zr0.5O2", "note": "Its record lists doubts. With the dopants in the middle, the bonds of a face's layer change by 0.37 Å, though the film passes our mark, so the values that count from it include that rearrangement.", "r²SCAN+rVV10": -0.188, "r²SCAN": -0.189, "PBEsol": -0.235, "LDA": -0.289, "one-shot HSE06": -0.226}], "agreement": {"margin": 0.03, "all methods": {"on_each_member's_sign": {"agree": 3, "disagree": 0}, "on_each_pair's_order": {"agree": 0, "disagree": 0, "too_close_to_tell": 3}}, "r²SCAN against r²SCAN+rVV10": {"on_each_member's_sign": {"agree": 3, "disagree": 0}, "on_each_pair's_order": {"agree": 2, "disagree": 0, "too_close_to_tell": 1}, "mean_difference": -0.00567, "mean_absolute_difference_as_percent_of_the_mean_size": 3.6, "mean_absolute_difference_in_changes_between_members_as_percent_of_their_mean_size": 13.0}, "PBEsol against r²SCAN+rVV10": {"on_each_member's_sign": {"agree": 3, "disagree": 0}, "on_each_pair's_order": {"agree": 1, "disagree": 0, "too_close_to_tell": 2}, "mean_difference": -0.063, "mean_absolute_difference_as_percent_of_the_mean_size": 40.3, "mean_absolute_difference_in_changes_between_members_as_percent_of_their_mean_size": 81.5}, "LDA against r²SCAN+rVV10": {"on_each_member's_sign": {"agree": 3, "disagree": 0}, "on_each_pair's_order": {"agree": 1, "disagree": 0, "too_close_to_tell": 2}, "mean_difference": -0.11, "mean_absolute_difference_as_percent_of_the_mean_size": 70.6, "mean_absolute_difference_in_changes_between_members_as_percent_of_their_mean_size": 48.1}, "one-shot HSE06 against r²SCAN+rVV10": {"on_each_member's_sign": {"agree": 3, "disagree": 0}, "on_each_pair's_order": {"agree": 0, "disagree": 0, "too_close_to_tell": 3}, "mean_difference": -0.0607, "mean_absolute_difference_as_percent_of_the_mean_size": 38.8, "mean_absolute_difference_in_changes_between_members_as_percent_of_their_mean_size": 87.0}}}, {"quantity": "the solution energy in the top layer, against the dopants' and the host's own compounds, in eV for each atom of the first-named dopant", "methods_and_checks": ["Single points, in VASP unless another code is named, on r²SCAN+rVV10 structures that the learned potential PET-MAD searched, at 0 K with static nuclei. One-shot HSE06 is HSE06's energy and levels on r²SCAN+rVV10's orbitals, without self-consistency. Each member is in the lowest form that was found to keep its phase and its dopants' depth, and their sites in those needn't be alike. r²SCAN+rVV10's segregation energies, against 4 estimated from annealed surfaces (Y in ZrO2 and Al2O3, Ca in MgO and Mg in Al2O3): 143% off on average (our mark is 50%), and 3 are too large in size; 4 of 4 have the right sign. This missed our marks. Their trends across dopants, and the solution energies, are unchecked. A search with twice the effort, from another seed, found a lower form, by over 0.05 eV a cell, in 3 of 35 of the dopants' depths that keep their phase. The largest gain was 1.05 eV a cell, or 70% of their mean solution energy."], "members": [{"member": "HfO2", "note": "Its record lists doubts. With the dopants in the middle, the bonds of a face's layer change by 0.36 Å, though the film passes our mark, so the values that count from it include that rearrangement.", "r²SCAN+rVV10": -1.071, "r²SCAN": -1.049, "PBEsol": -0.983, "LDA": -1.074, "one-shot HSE06": -1.057}, {"member": "ZrO2", "note": "Its record lists doubts.", "r²SCAN+rVV10": -0.784, "r²SCAN": -0.78, "PBEsol": -0.779, "LDA": -0.82, "one-shot HSE06": -0.85}, {"member": "Hf0.5Zr0.5O2", "note": "Its record lists doubts. With the dopants in the middle, the bonds of a face's layer change by 0.37 Å, though the film passes our mark, so the values that count from it include that rearrangement.", "r²SCAN+rVV10": -1.052, "r²SCAN": -1.027, "PBEsol": -0.978, "LDA": -1.063, "one-shot HSE06": -1.043}], "agreement": {"margin": 0.03, "all methods": {"on_each_member's_sign": {"agree": 3, "disagree": 0}, "on_each_pair's_order": {"agree": 2, "disagree": 0, "too_close_to_tell": 1}}, "r²SCAN against r²SCAN+rVV10": {"on_each_member's_sign": {"agree": 3, "disagree": 0}, "on_each_pair's_order": {"agree": 2, "disagree": 0, "too_close_to_tell": 1}, "mean_difference": 0.017, "mean_absolute_difference_as_percent_of_the_mean_size": 1.8, "mean_absolute_difference_in_changes_between_members_as_percent_of_their_mean_size": 7.3}, "PBEsol against r²SCAN+rVV10": {"on_each_member's_sign": {"agree": 3, "disagree": 0}, "on_each_pair's_order": {"agree": 2, "disagree": 0, "too_close_to_tell": 1}, "mean_difference": 0.0557, "mean_absolute_difference_as_percent_of_the_mean_size": 5.7, "mean_absolute_difference_in_changes_between_members_as_percent_of_their_mean_size": 28.9}, "LDA against r²SCAN+rVV10": {"on_each_member's_sign": {"agree": 3, "disagree": 0}, "on_each_pair's_order": {"agree": 2, "disagree": 0, "too_close_to_tell": 1}, "mean_difference": -0.0167, "mean_absolute_difference_as_percent_of_the_mean_size": 1.7, "mean_absolute_difference_in_changes_between_members_as_percent_of_their_mean_size": 11.5}, "one-shot HSE06 against r²SCAN+rVV10": {"on_each_member's_sign": {"agree": 3, "disagree": 0}, "on_each_pair's_order": {"agree": 2, "disagree": 0, "too_close_to_tell": 1}, "mean_difference": -0.0143, "mean_absolute_difference_as_percent_of_the_mean_size": 3.1, "mean_absolute_difference_in_changes_between_members_as_percent_of_their_mean_size": 27.9}}}, {"quantity": "the change in the top's vacuum level over the bottom's, with the dopants in the top layer, in eV", "methods_and_checks": ["Single points, in VASP unless another code is named, on r²SCAN+rVV10 structures that the learned potential PET-MAD searched, at 0 K with static nuclei. One-shot HSE06 is HSE06's energy and levels on r²SCAN+rVV10's orbitals, without self-consistency. Each member is in the lowest form that was found to keep its phase and its dopants' depth, and their sites in those needn't be alike. It hasn't been checked against measurements. A search with twice the effort, from another seed, found a lower form, by over 0.05 eV a cell, in 3 of 35 of the dopants' depths that keep their phase. The largest gain was 1.05 eV a cell, or 70% of their mean solution energy. A doped film often has several nearly tied forms, and which is lowest can change the vacuum's step by 1 eV, or as much as its whole size."], "members": [{"member": "HfO2", "note": "Its record lists doubts. With the dopants in the middle, the bonds of a face's layer change by 0.36 Å, though the film passes our mark, so the values that count from it include that rearrangement.", "r²SCAN+rVV10": -0.21, "r²SCAN": -0.22, "PBEsol": -0.24, "LDA": -0.25}, {"member": "ZrO2", "note": "Its record lists doubts.", "r²SCAN+rVV10": -0.59, "r²SCAN": -0.59, "PBEsol": -0.59, "LDA": -0.59}, {"member": "Hf0.5Zr0.5O2", "note": "Its record lists doubts. With the dopants in the middle, the bonds of a face's layer change by 0.37 Å, though the film passes our mark, so the values that count from it include that rearrangement.", "r²SCAN+rVV10": -0.2, "r²SCAN": -0.2, "PBEsol": -0.22, "LDA": -0.23}], "agreement": {"margin": 0.05, "all methods": {"on_each_member's_sign": {"agree": 3, "disagree": 0}, "on_each_pair's_order": {"agree": 2, "disagree": 0, "too_close_to_tell": 1}}, "r²SCAN against r²SCAN+rVV10": {"on_each_member's_sign": {"agree": 3, "disagree": 0}, "on_each_pair's_order": {"agree": 2, "disagree": 0, "too_close_to_tell": 1}, "mean_difference": -0.00333, "mean_absolute_difference_as_percent_of_the_mean_size": 1.0, "mean_absolute_difference_in_changes_between_members_as_percent_of_their_mean_size": 2.6}, "PBEsol against r²SCAN+rVV10": {"on_each_member's_sign": {"agree": 3, "disagree": 0}, "on_each_pair's_order": {"agree": 2, "disagree": 0, "too_close_to_tell": 1}, "mean_difference": -0.0167, "mean_absolute_difference_as_percent_of_the_mean_size": 5.0, "mean_absolute_difference_in_changes_between_members_as_percent_of_their_mean_size": 7.7}, "LDA against r²SCAN+rVV10": {"on_each_member's_sign": {"agree": 3, "disagree": 0}, "on_each_pair's_order": {"agree": 2, "disagree": 0, "too_close_to_tell": 1}, "mean_difference": -0.0233, "mean_absolute_difference_as_percent_of_the_mean_size": 7.0, "mean_absolute_difference_in_changes_between_members_as_percent_of_their_mean_size": 10.3}}}]}